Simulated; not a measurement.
{"formula": "PrCo2In", "space_group": "Pmma", "property": "surface energy and work function", "of": {"face": "(1 0 0)", "terminations": ["Co, with PrCoIn at 1.29 Å beneath it as cut", "PrCoIn, with Co at 1.29 Å beneath it as cut"]}, "method": {"name": "r²SCAN on a slab", "program": "our DFT code", "known_error": "In our r²SCAN tests on four faces of Fe and Ni, work functions were 0.25 to 1.0 eV too low, and Fe's mean surface energy matched measurement; other magnets' are untested."}, "notes": ["The slab was started in the crystal's magnetic order, and no other was tried at the face.", "The surface stress is rough: in our test on one face of a metal, it went from 0.8 to 1.9 N/m with the mesh and the thickness.", "The moments are sizes, for each element's outermost atoms, however deep those lie. Each is within a sphere whose radius is about 0.4 of its atom's shortest bond, so a change in that bond at the face changes the value by that alone.", "The cut breaks 13.1 Co–Co (2.45 to 2.79 Å), 13.1 Pr–Co (3.12 to 3.30 Å), 13.1 Pr–In (3.29 Å), 3.3 Co–In (2.80 Å) and 3.3 Pr–Pr (3.96 Å) bonds per nm², for the two new faces together.", "The slab's two sides differ, so its energy and stress are their means, and any pair of numbers is in the order of the terminations.", "The slab is bare and stoichiometric. A learned potential (PET-OMat) chose its cut and starting positions, from which r²SCAN relaxed it, with its middle held. A reconstruction may have been missed, and no other thickness was tried.", "The remaining notes are on the crystal's structure and ground state.", "Pr is calculated as trivalent, with its 4f electrons held in the core, so their moment and levels are left out. Its PAW file is pslibrary's, regenerated with an added f projector that was set by agreement with VASP.", "r²SCAN puts the magnetic metals Cr, Fe and Co too low in energy beside many of their compounds, so one that has been made can seem unstable, most of all where that element is among its competing phases.", "r²SCAN can give a metal moments that are too large, or that the real one lacks, and can choose the wrong order."], "caution": "The crystal's structure or ground state is in some doubt; see the notes after the results.", "structure": {"cell": {"a": 5.172, "b": 4.034, "c": 7.543}, "sites": [["Pr", "2e", 0.25, 0, 0.3015], ["Co", "2b", 0, 0.5, 0], ["Co", "2e", 0.25, 0, 0.9304], ["In", "2f", 0.25, 0.5, 0.6714]], "relaxed_in": "r²SCAN", "starting_structure": "a calculated one from the Materials Project", "slab": {"atoms": 16, "thickness_A": 10.3, "surface_cell": {"a": 4.03, "b": 7.54, "gamma": 90.0}}}, "values": {"mean_surface_energy_J_per_m2": 1.29, "work_function_eV": [3.94, 3.39], "mean_tensile_surface_stress_averaged_over_directions_N_per_m": 1.5, "outer_atoms_move_out_from_slab_middle_A": [{"Co": -0.3}, {"Pr": 0.02, "Co": -0.34, "In": 0.2}], "moment_within_spheres_of_topmost_atoms_μB": [{"Co": 2.02}, {"Co": 1.82}], "their_moment_within_spheres_in_the_crystal_μB": [{"Co": 2.03}, {"Co": 1.86}]}, "ground_state": {"method": "r²SCAN", "program": "our DFT code", "energy_above_hull_meV_per_atom": 89, "magnetic_order_without_4f_moments": "ferromagnetic", "kind_of_order_is_decided_in_this_method": false}, "notes_on_the_results": {"notes": ["Another cut of this face gives 1.26 J/m².", "The remaining notes are on the crystal's structure and ground state.", "The magnetic order is undecided, since the lowest states are too close to rank with confidence."]}, "run_times": {"this_property": ["The learned potential PET-OMat, first guess at the structure, which DFT may not use (8 atoms): 11 s on 4 vCPUs (AMD EPYC).", "The learned potential PET-OMat, screening and relaxations of candidate slabs, 3 runs (at most 96 atoms): from 46 s (1 face) to 4.5 min (14 faces) on 16 vCPUs, summing to 6.1 min.", "Our DFT code, r²SCAN relaxation in a fixed cell, 4 runs (spin-polarised, cell with vacuum): from 18 s (16 atoms, 63 k-points, 4 steps) to 5.0 min (24 atoms, 36 k-points, 6 steps) on 16 vCPUs, summing to 13 min.", "Our DFT code, r²SCAN single point, 8 runs (spin-polarised): from 26 s (16 atoms, 154 k-points, cell with vacuum) to 2.1 min (24 atoms, 84 k-points, cell with vacuum) on 16 vCPUs, summing to 9.2 min.", "Together these used 7.5 vCPU-hours.", "These runs were for 4 cuts of its faces together."]}}